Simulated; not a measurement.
{"material": "amorphous BeO on InP", "family": "amorphous insulators on silicon, germanium and other cubic channels", "design": {"channel": "InP", "host": "Be", "guest": null, "share": 0.5, "nitrogen": 0}, "what": "one periodic stack of amorphous BeO and InP(001), with two interfaces", "formula": "Be105In48O117P40", "method": "A stack is periodic, with two abrupt interfaces on InP(001), and has no native oxide, interlayer, hydrogen or fixed charge. Both of the channel's faces end in In. The insulator has just enough extra anions to take the electrons of the faces' cut bonds. The insulator was melted and quenched between the faces by the learned potential PET-MAD, with every mass set to 25 u, under restraints that keep the channel whole, its back bonds free of anions, the anions apart and the film unpolarised. Then r²SCAN relaxed it for up to about eight steps at one k-point, with the channel's inner planes held, and lined up the two sides by the potentials at their atoms. The insulator's edges are medians over 6 cells of the glass alone, which PET-MAD quenched and r²SCAN relaxed. They are from PBE0 with 1/ε∞ of exact exchange, in one snapshot of PET-MAD's zero-point and 300 K vibrations. The channel's edges are HSE06's at r²SCAN's lattice, with the valence edge raised as spin–orbit coupling raises r²SCAN's. The code is our DFT code, but for the channel's lattice and spin–orbit shift and the glass's ε∞, which are VASP's.", "check_against_measurements": {"summary": "This method failed its check, against internal photoemission from one group on 12 channels and photoemission from seven groups on silicon. Between channels, a change in the insulator's conduction edge over the channel's valence edge was 0.68 eV off (root mean square), where 0.5 was allowed and predicting no change gives 0.70. A change of insulator was 0.69 eV off for electrons, against 0.64, and 0.87 for holes, against 0.92. Without silica, both were about twice as far off as predicting no change. Against internal photoemission, the conduction edges of insulators other than silica lay 0.5 eV too low on silicon, on average, and 0.5 eV too high on germanium. Barriers for holes were 0.7 eV too high on average, and Al₂O₃'s and HfO₂'s on silicon 0.9 to 2.3 eV too high. Nine of the alloy channels weren't compared, SiGe among them. The channel's gap, which the barrier for electrons subtracts, is unchecked, as are the density, the permittivity and the bonds.", "properties": {}}, "caveats": ["The potential feels no long-range field, and it sets where the ions near the interface end up, and so the interface's dipole. Melting eight pairs again in r²SCAN moved their mean barriers by up to 0.7 eV, and the standard errors leave that out.", "A stack has a gap if r²SCAN gives it over 0.3 eV at its one k-point. The others are averaged in, and the mean is unsound if they are the majority.", "By our own rule, a cell is partly crystallised if its cations' strongest Bragg peak is over half a perfect crystal's. Glassy ones have 0.15 to 0.4 of it, and some lie between.", "The hybrid's gaps of these glasses can miss those of real films by about 2 eV either way. Silica's is 9.9 eV against a measured 8.9 (Afanas'ev and Stesmans, 2000)."], "this_stack": {"electron_barrier_ev": 4.297, "hole_barrier_ev": 2.709, "r2scan_gap_at_one_k_point_ev": 1.665}, "mean_of_all_stacks": {"electron_barrier_ev": 4.025, "hole_barrier_ev": 2.981, "percent_with_a_gap": 100.0}, "partly_crystallised": false, "strongest_bragg_peak_of_the_cations": 0.181, "mean_atom_of_the_channel_faces": {"bonds_to_insulator_anions": 2.25, "bonds_to_insulator_cations": 0.438, "bonds_along_the_face": 0.0, "share_with_under_four_bonds": 0.0}, "largest_force_left_ev_angstrom": 0.11, "quench_ps": 14.7, "structure_from_learned_potential": {"lattice_angstrom": [[11.81, 0.0, 0.0], [0.0, 11.81, 0.0], [0.0, 0.0, 31.701]], "sites_fractional": [["In", 0.0121, 0.9887, 0.4584], ["In", 0.2206, 0.2284, 0.4607], ["In", 0.0097, 0.5096, 0.4601], ["In", 0.2388, 0.7184, 0.4737], ["In", 0.4943, 0.0251, 0.4733], ["In", 0.7836, 0.2578, 0.4701], ["In", 0.5225, 0.5039, 0.4678], ["In", 0.7487, 0.7393, 0.4667], ["P", 0.1301, 0.3781, 0.4159], ["P", 0.3717, 0.1246, 0.4189], ["P", 0.1379, 0.8549, 0.4192], ["P", 0.3824, 0.6237, 0.4226], ["P", 0.637, 0.3675, 0.4227], ["P", 0.886, 0.1268, 0.418], ["P", 0.6227, 0.8854, 0.4265], ["P", 0.8753, 0.6299, 0.4171], ["In", 0.0019, 0.2531, 0.371], ["In", 0.2496, 0.9952, 0.3728], ["In", 0.0014, 0.7516, 0.3712], ["In", 0.2589, 0.5058, 0.3725], ["In", 0.503, 0.2526, 0.3742], ["In", 0.7499, 0.002, 0.375], ["In", 0.5022, 0.7562, 0.3757], ["In", 0.7491, 0.4977, 0.3732], ["P", 0.125, 0.125, 0.326], ["P", 0.375, 0.375, 0.326], ["P", 0.125, 0.625, 0.326], ["P", 0.375, 0.875, 0.326], ["P", 0.625, 0.125, 0.326], ["P", 0.875, 0.375, 0.326], ["P", 0.625, 0.625, 0.326], ["P", 0.875, 0.875, 0.326], ["In", 0.0, 0.0, 0.2794], ["In", 0.25, 0.25, 0.2794], ["In", 0.0, 0.5, 0.2794], ["In", 0.25, 0.75, 0.2794], ["In", 0.5, 0.0, 0.2794], ["In", 0.75, 0.25, 0.2794], ["In", 0.5, 0.5, 0.2794], ["In", 0.75, 0.75, 0.2794], ["P", 0.125, 0.375, 0.2328], ["P", 0.375, 0.125, 0.2328], ["P", 0.125, 0.875, 0.2328], ["P", 0.375, 0.625, 0.2328], ["P", 0.625, 0.375, 0.2328], ["P", 0.875, 0.125, 0.2328], ["P", 0.625, 0.875, 0.2328], ["P", 0.875, 0.625, 0.2328], ["In", 0.0, 0.25, 0.1863], ["In", 0.25, 0.0, 0.1863], ["In", 0.0, 0.75, 0.1863], ["In", 0.25, 0.5, 0.1863], ["In", 0.5, 0.25, 0.1863], ["In", 0.75, 0.0, 0.1863], ["In", 0.5, 0.75, 0.1863], ["In", 0.75, 0.5, 0.1863], ["P", 0.125, 0.125, 0.1397], ["P", 0.375, 0.375, 0.1397], ["P", 0.125, 0.625, 0.1397], ["P", 0.375, 0.875, 0.1397], ["P", 0.625, 0.125, 0.1397], ["P", 0.875, 0.375, 0.1397], ["P", 0.625, 0.625, 0.1397], ["P", 0.875, 0.875, 0.1397], ["In", 0.0089, 0.9928, 0.0931], ["In", 0.2509, 0.2455, 0.0917], ["In", 0.0093, 0.491, 0.0943], ["In", 0.2607, 0.7422, 0.093], ["In", 0.5045, 0.9951, 0.0932], ["In", 0.7575, 0.2422, 0.0959], ["In", 0.5032, 0.4974, 0.0945], ["In", 0.7502, 0.7567, 0.093], ["P", 0.1288, 0.3691, 0.043], ["P", 0.3761, 0.1119, 0.0457], ["P", 0.1414, 0.8736, 0.0464], ["P", 0.3907, 0.6221, 0.0463], ["P", 0.6318, 0.366, 0.0519], ["P", 0.8839, 0.1236, 0.0477], ["P", 0.6345, 0.8864, 0.0429], ["P", 0.8878, 0.629, 0.0532], ["In", 0.9669, 0.274, 0.9995], ["In", 0.2831, 0.9663, 0.995], ["In", 0.0454, 0.7129, 0.0092], ["In", 0.2707, 0.4896, 0.0002], ["In", 0.4937, 0.2536, 0.0079], ["In", 0.745, 0.0338, 0.9959], ["In", 0.5252, 0.742, 0.999], ["In", 0.7546, 0.5056, 0.0134], ["O", 0.662, 0.9463, 0.6187], ["Be", 0.721, 0.1156, 0.7653], ["Be", 0.994, 0.6675, 0.9198], ["O", 0.1884, 0.0735, 0.955], ["O", 0.333, 0.503, 0.7718], ["Be", 0.9147, 0.4955, 0.6637], ["Be", 0.2306, 0.7321, 0.6875], ["O", 0.8628, 0.7656, 0.7289], ["O", 0.2769, 0.6982, 0.7334], ["Be", 0.6993, 0.2906, 0.9414], ["O", 0.6988, 0.0928, 0.8119], ["O", 0.5464, 0.4948, 0.6564], ["Be", 0.764, 0.236, 0.5729], ["O", 0.8779, 0.9054, 0.4887], ["Be", 0.3711, 0.5639, 0.9013], ["Be", 0.6608, 0.6667, 0.5416], ["Be", 0.6457, 0.2499, 0.6718], ["O", 0.9414, 0.5584, 0.7101], ["Be", 0.2596, 0.2658, 0.6602], ["O", 0.1553, 0.6751, 0.5808], ["O", 0.0646, 0.1201, 0.5685], ["Be", 0.5104, 0.6063, 0.8264], ["Be", 0.1428, 0.0454, 0.5943], ["Be", 0.6121, 0.683, 0.7305], ["O", 0.7907, 0.1239, 0.8847], ["O", 0.4537, 0.0635, 0.6991], ["O", 0.4167, 0.3236, 0.8929], ["Be", 0.4731, 0.8415, 0.8442], ["O", 0.5684, 0.2798, 0.9468], ["O", 0.4106, 0.2389, 0.574], ["Be", 0.6688, 0.0762, 0.8942], ["Be", 0.585, 0.5902, 0.9353], ["Be", 0.4909, 0.4327, 0.8745], ["Be", 0.7221, 0.0471, 0.6972], ["O", 0.8327, 0.4567, 0.8447], ["O", 0.9448, 0.1219, 0.6706], ["O", 0.4831, 0.6794, 0.6271], ["Be", 0.1724, 0.7322, 0.768], ["Be", 0.6968, 0.534, 0.7676], ["O", 0.0451, 0.3389, 0.5727], ["O", 0.4288, 0.4889, 0.5846], ["O", 0.9346, 0.4023, 0.7756], ["O", 0.1887, 0.4945, 0.8357], ["Be", 0.6029, 0.7141, 0.6073], ["Be", 0.8677, 0.4517, 0.9348], ["Be", 0.9935, 0.4512, 0.5894], ["Be", 0.8588, 0.1703, 0.922], ["O", 0.9023, 0.3923, 0.4849], ["O", 0.8673, 0.2115, 0.6002], ["O", 0.3304, 0.6848, 0.9161], ["Be", 0.0063, 0.991, 0.6625], ["Be", 0.688, 0.4844, 0.6794], ["Be", 0.4729, 0.2008, 0.8997], ["O", 0.3197, 0.6297, 0.5297], ["Be", 0.1148, 0.5799, 0.8088], ["O", 0.7622, 0.3874, 0.9184], ["Be", 0.2792, 0.7311, 0.5603], ["O", 0.6915, 0.3548, 0.6948], ["Be", 0.8919, 0.538, 0.8067], ["Be", 0.8393, 0.633, 0.7285], ["O", 0.4722, 0.0903, 0.7904], ["O", 0.008, 0.9603, 0.7159], ["Be", 0.6266, 0.0699, 0.6173], ["O", 0.72, 0.0972, 0.5017], ["O", 0.5434, 0.7292, 0.9296], ["Be", 0.6823, 0.8896, 0.5772], ["Be", 0.3078, 0.4919, 0.6002], ["O", 0.3953, 0.1121, 0.9241], ["O", 0.8937, 0.5776, 0.9131], ["O", 0.1158, 0.6026, 0.4993], ["Be", 0.9346, 0.0826, 0.7224], ["O", 0.677, 0.5874, 0.8952], ["Be", 0.0643, 0.6996, 0.8528], ["O", 0.9778, 0.8, 0.8671], ["Be", 0.4883, 0.0113, 0.9068], ["Be", 0.1567, 0.132, 0.533], ["Be", 0.9473, 0.4944, 0.8693], ["O", 0.994, 0.1958, 0.9323], ["O", 0.4229, 0.897, 0.891], ["O", 0.0341, 0.4979, 0.6336], ["Be", 0.3077, 0.508, 0.8198], ["O", 0.4884, 0.5025, 0.9223], ["O", 0.3656, 0.8167, 0.5829], ["Be", 0.5979, 0.3978, 0.8061], ["Be", 0.0768, 0.2935, 0.9082], ["Be", 0.1485, 0.5003, 0.8835], ["Be", 0.1642, 0.3474, 0.5523], ["O", 0.9991, 0.1923, 0.7408], ["O", 0.594, 0.7961, 0.5639], ["Be", 0.5276, 0.9611, 0.7121], ["Be", 0.2111, 0.6463, 0.9301], ["O", 0.8677, 0.2357, 0.8127], ["Be", 0.6751, 0.8682, 0.6569], ["Be", 0.1008, 0.7828, 0.558], ["Be", 0.3587, 0.1225, 0.5927], ["Be", 0.5149, 0.2025, 0.7699], ["O", 0.8768, 0.6893, 0.6082], ["O", 0.1137, 0.6079, 0.7599], ["O", 0.607, 0.4012, 0.8549], ["O", 0.9936, 0.5851, 0.8338], ["O", 0.4941, 0.6798, 0.7111], ["O", 0.1336, 0.2786, 0.6682], ["Be", 0.7898, 0.99, 0.5113], ["Be", 0.1337, 0.6128, 0.631], ["O", 0.2093, 0.8284, 0.5312], ["O", 0.4252, 0.9262, 0.5217], ["Be", 0.8748, 0.8403, 0.537], ["Be", 0.0692, 0.0759, 0.9355], ["O", 0.5591, 0.9207, 0.819], ["Be", 0.393, 0.7666, 0.7173], ["O", 0.7566, 0.7804, 0.8957], ["O", 0.7776, 0.1925, 0.961], ["Be", 0.1313, 0.9495, 0.735], ["O", 0.0162, 0.9676, 0.9191], ["Be", 0.9318, 0.8069, 0.612], ["O", 0.2312, 0.4599, 0.5598], ["O", 0.638, 0.6003, 0.9816], ["O", 0.5278, 0.2618, 0.6489], ["Be", 0.7753, 0.6453, 0.6338], ["Be", 0.6165, 0.7131, 0.8866], ["O", 0.6538, 0.7633, 0.7637], ["O", 0.1147, 0.6857, 0.6743], ["O", 0.8034, 0.7106, 0.5313], ["Be", 0.8652, 0.6294, 0.565], ["Be", 0.7247, 0.8852, 0.9256], ["Be", 0.7938, 0.1497, 0.8361], ["O", 0.9862, 0.8334, 0.5661], ["O", 0.9273, 0.8818, 0.6522], ["Be", 0.6281, 0.1547, 0.5296], ["O", 0.7808, 0.9275, 0.5525], ["O", 0.1712, 0.623, 0.9775], ["O", 0.259, 0.5577, 0.6364], ["Be", 0.4737, 0.8418, 0.5542], ["O", 0.82, 0.9185, 0.9564], ["Be", 0.6775, 0.3175, 0.7399], ["Be", 0.9268, 0.8525, 0.7015], ["Be", 0.3693, 0.4927, 0.5397], ["Be", 0.8441, 0.1562, 0.6429], ["O", 0.544, 0.7234, 0.8453], ["Be", 0.4539, 0.4569, 0.7717], ["O", 0.1682, 0.4835, 0.7041], ["O", 0.8944, 0.4263, 0.9815], ["O", 0.6945, 0.5774, 0.7194], ["O", 0.2606, 0.48, 0.9132], ["Be", 0.3042, 0.9251, 0.5479], ["O", 0.6476, 0.9386, 0.6978], ["Be", 0.2909, 0.3535, 0.905], ["Be", 0.5191, 0.2095, 0.5998], ["O", 0.035, 0.4121, 0.8943], ["Be", 0.8577, 0.4102, 0.5297], ["O", 0.4965, 0.3347, 0.7797], ["O", 0.4868, 0.0795, 0.615], ["O", 0.6303, 0.9788, 0.9249], ["Be", 0.4385, 0.2774, 0.5282], ["Be", 0.4709, 0.3811, 0.6544], ["O", 0.4318, 0.8966, 0.7401], ["O", 0.8052, 0.0661, 0.7337], ["O", 0.7837, 0.827, 0.8159], ["O", 0.1344, 0.0863, 0.487], ["Be", 0.2069, 0.8492, 0.8158], ["Be", 0.4404, 0.1294, 0.6579], ["O", 0.3422, 0.3704, 0.665], ["Be", 0.9388, 0.8822, 0.9424], ["Be", 0.4139, 0.7879, 0.9261], ["Be", 0.3879, 0.7691, 0.6286], ["O", 0.6309, 0.1948, 0.7441], ["O", 0.306, 0.1472, 0.6459], ["Be", 0.2692, 0.1486, 0.9285], ["O", 0.1243, 0.007, 0.6392], ["O", 0.9772, 0.7612, 0.9525], ["Be", 0.7158, 0.4531, 0.8761], ["O", 0.2628, 0.0411, 0.5692], ["Be", 0.9438, 0.436, 0.7295], ["O", 0.1678, 0.716, 0.8213], ["Be", 0.2183, 0.0563, 0.6661], ["Be", 0.6511, 0.8303, 0.8049], ["Be", 0.7852, 0.6503, 0.9054], ["Be", 0.3112, 0.913, 0.864], ["O", 0.1575, 0.866, 0.77], ["Be", 0.5307, 0.548, 0.605], ["O", 0.353, 0.8794, 0.8191], ["Be", 0.2643, 0.4734, 0.6719], ["Be", 0.4447, 0.9515, 0.7884], ["O", 0.8104, 0.608, 0.7798], ["O", 0.6216, 0.6307, 0.4957], ["O", 0.6858, 0.7413, 0.646], ["O", 0.4249, 0.4032, 0.5089], ["Be", 0.7887, 0.7595, 0.7719], ["O", 0.413, 0.5327, 0.8504], ["O", 0.5609, 0.5351, 0.789], ["Be", 0.827, 0.364, 0.8068], ["Be", 0.3558, 0.9947, 0.7188], ["Be", 0.0744, 0.5965, 0.7105], ["O", 0.7131, 0.1359, 0.6583], ["Be", 0.1881, 0.5799, 0.5413], ["O", 0.5518, 0.1103, 0.8743], ["O", 0.6459, 0.1724, 0.5792], ["O", 0.518, 0.1826, 0.5064], ["O", 0.1074, 0.6366, 0.8982], ["O", 0.9575, 0.3653, 0.6892], ["O", 0.6422, 0.5995, 0.5838], ["Be", 0.0819, 0.4015, 0.6715], ["Be", 0.9513, 0.2633, 0.7759], ["Be", 0.0155, 0.2354, 0.6921], ["O", 0.2307, 0.0143, 0.7121], ["O", 0.333, 0.799, 0.6702], ["O", 0.2044, 0.257, 0.9106], ["O", 0.7138, 0.3925, 0.7788], ["Be", 0.5722, 0.0593, 0.8233], ["Be", 0.5073, 0.6193, 0.6695], ["O", 0.394, 0.8484, 0.9725], ["Be", 0.9921, 0.2209, 0.5818], ["O", 0.7664, 0.3154, 0.5354], ["Be", 0.8476, 0.8095, 0.8555], ["O", 0.9028, 0.5046, 0.5597], ["Be", 0.0638, 0.8988, 0.8808], ["O", 0.2152, 0.2531, 0.5255], ["Be", 0.4688, 0.3785, 0.9395], ["O", 0.7906, 0.5226, 0.6506], ["O", 0.3825, 0.3654, 0.9781], ["O", 0.1823, 0.9139, 0.8623], ["Be", 0.2385, 0.5613, 0.7433]]}, "structure_after_r2scan": {"lattice_angstrom": [[11.81, 0.0, 0.0], [0.0, 11.81, 0.0], [0.0, 0.0, 31.701]], "sites_fractional": [["In", 0.0045, 0.9891, 0.4583], ["In", 0.2125, 0.2301, 0.4602], ["In", 0.9998, 0.5093, 0.4596], ["In", 0.2295, 0.7191, 0.4726], ["In", 0.4825, 0.027, 0.4725], ["In", 0.7748, 0.2594, 0.4693], ["In", 0.5131, 0.5046, 0.4672], ["In", 0.7399, 0.7415, 0.4657], ["P", 0.1251, 0.3814, 0.4156], ["P", 0.3643, 0.1276, 0.4179], ["P", 0.1321, 0.8567, 0.4191], ["P", 0.377, 0.6262, 0.4222], ["P", 0.6304, 0.3689, 0.4224], ["P", 0.8815, 0.1291, 0.4178], ["P", 0.616, 0.8883, 0.4263], ["P", 0.8684, 0.6317, 0.4167], ["In", 0.001, 0.2524, 0.371], ["In", 0.2468, 0.9939, 0.3727], ["In", 0.9991, 0.7497, 0.3711], ["In", 0.2578, 0.5055, 0.3725], ["In", 0.5007, 0.251, 0.374], ["In", 0.748, 0.001, 0.3754], ["In", 0.501, 0.7555, 0.3757], ["In", 0.7467, 0.496, 0.3732], ["P", 0.125, 0.125, 0.326], ["P", 0.375, 0.375, 0.326], ["P", 0.125, 0.625, 0.326], ["P", 0.375, 0.875, 0.326], ["P", 0.625, 0.125, 0.326], ["P", 0.875, 0.375, 0.326], ["P", 0.625, 0.625, 0.326], ["P", 0.875, 0.875, 0.326], ["In", 0.0, 0.0, 0.2794], ["In", 0.25, 0.25, 0.2794], ["In", 0.0, 0.5, 0.2794], ["In", 0.25, 0.75, 0.2794], ["In", 0.5, 0.0, 0.2794], ["In", 0.75, 0.25, 0.2794], ["In", 0.5, 0.5, 0.2794], ["In", 0.75, 0.75, 0.2794], ["P", 0.125, 0.375, 0.2328], ["P", 0.375, 0.125, 0.2328], ["P", 0.125, 0.875, 0.2328], ["P", 0.375, 0.625, 0.2328], ["P", 0.625, 0.375, 0.2328], ["P", 0.875, 0.125, 0.2328], ["P", 0.625, 0.875, 0.2328], ["P", 0.875, 0.625, 0.2328], ["In", 0.0, 0.25, 0.1863], ["In", 0.25, 0.0, 0.1863], ["In", 0.0, 0.75, 0.1863], ["In", 0.25, 0.5, 0.1863], ["In", 0.5, 0.25, 0.1863], ["In", 0.75, 0.0, 0.1863], ["In", 0.5, 0.75, 0.1863], ["In", 0.75, 0.5, 0.1863], ["P", 0.125, 0.125, 0.1397], ["P", 0.375, 0.375, 0.1397], ["P", 0.125, 0.625, 0.1397], ["P", 0.375, 0.875, 0.1397], ["P", 0.625, 0.125, 0.1397], ["P", 0.875, 0.375, 0.1397], ["P", 0.625, 0.625, 0.1397], ["P", 0.875, 0.875, 0.1397], ["In", 0.0067, 0.9949, 0.0929], ["In", 0.248, 0.2474, 0.0912], ["In", 0.0061, 0.4931, 0.0938], ["In", 0.2584, 0.7442, 0.0926], ["In", 0.502, 0.9969, 0.0929], ["In", 0.7559, 0.2433, 0.095], ["In", 0.5016, 0.4983, 0.094], ["In", 0.7481, 0.7583, 0.0927], ["P", 0.1231, 0.3696, 0.0419], ["P", 0.3703, 0.1109, 0.0449], ["P", 0.1371, 0.8744, 0.0457], ["P", 0.3863, 0.6224, 0.0454], ["P", 0.6266, 0.3642, 0.0501], ["P", 0.8809, 0.1225, 0.0462], ["P", 0.6294, 0.8858, 0.0419], ["P", 0.8815, 0.6285, 0.052], ["In", 0.9599, 0.275, 0.9985], ["In", 0.2758, 0.968, 0.9933], ["In", 0.0386, 0.7153, 0.0085], ["In", 0.2625, 0.4927, 0.9996], ["In", 0.4836, 0.2544, 0.0062], ["In", 0.7393, 0.0326, 0.9954], ["In", 0.5174, 0.7429, 0.9973], ["In", 0.7463, 0.5066, 0.0117], ["O", 0.6472, 0.9516, 0.6164], ["Be", 0.7049, 0.119, 0.7638], ["Be", 0.9811, 0.6602, 0.9212], ["O", 0.1753, 0.0738, 0.9541], ["O", 0.3155, 0.5049, 0.7694], ["Be", 0.896, 0.4997, 0.6623], ["Be", 0.212, 0.7372, 0.6864], ["O", 0.8477, 0.7686, 0.7272], ["O", 0.2592, 0.7023, 0.7321], ["Be", 0.6855, 0.2886, 0.9399], ["O", 0.681, 0.0965, 0.8103], ["O", 0.5282, 0.5005, 0.6552], ["Be", 0.7466, 0.2456, 0.5722], ["O", 0.8673, 0.9089, 0.4876], ["Be", 0.356, 0.5628, 0.899], ["Be", 0.6446, 0.6699, 0.5397], ["Be", 0.6267, 0.2546, 0.6704], ["O", 0.9232, 0.5612, 0.7086], ["Be", 0.2413, 0.2703, 0.6585], ["O", 0.1389, 0.6789, 0.5794], ["O", 0.0475, 0.1238, 0.5665], ["Be", 0.4915, 0.6066, 0.8249], ["Be", 0.1256, 0.0498, 0.5931], ["Be", 0.5947, 0.6892, 0.7294], ["O", 0.7758, 0.1246, 0.883], ["O", 0.4342, 0.0709, 0.698], ["O", 0.4023, 0.3225, 0.8916], ["Be", 0.4576, 0.842, 0.8429], ["O", 0.5536, 0.2767, 0.9438], ["O", 0.3952, 0.2417, 0.5717], ["Be", 0.6545, 0.0755, 0.8926], ["Be", 0.5722, 0.5892, 0.9333], ["Be", 0.4753, 0.4307, 0.8724], ["Be", 0.7026, 0.0531, 0.6959], ["O", 0.8163, 0.4589, 0.8428], ["O", 0.9271, 0.1257, 0.6688], ["O", 0.4651, 0.684, 0.6254], ["Be", 0.1553, 0.7362, 0.767], ["Be", 0.6794, 0.5378, 0.7658], ["O", 0.0278, 0.3432, 0.5715], ["O", 0.4119, 0.4905, 0.5835], ["O", 0.9193, 0.4034, 0.7736], ["O", 0.1703, 0.4963, 0.8327], ["Be", 0.585, 0.7179, 0.6053], ["Be", 0.8516, 0.4505, 0.9336], ["Be", 0.9769, 0.4556, 0.5882], ["Be", 0.8452, 0.1693, 0.9206], ["O", 0.8931, 0.3916, 0.4842], ["O", 0.8504, 0.2172, 0.5988], ["O", 0.3163, 0.684, 0.9139], ["Be", 0.989, 0.9955, 0.6613], ["Be", 0.6697, 0.4892, 0.6783], ["Be", 0.4627, 0.2017, 0.9011], ["O", 0.3051, 0.6336, 0.5289], ["Be", 0.0964, 0.5842, 0.8072], ["O", 0.7464, 0.3868, 0.9169], ["Be", 0.2631, 0.7356, 0.559], ["O", 0.6725, 0.3595, 0.6932], ["Be", 0.8722, 0.5455, 0.8066], ["Be", 0.8228, 0.6366, 0.7273], ["O", 0.4554, 0.0928, 0.789], ["O", 0.9914, 0.9642, 0.7146], ["Be", 0.6109, 0.075, 0.6161], ["O", 0.7101, 0.1029, 0.5003], ["O", 0.5308, 0.7283, 0.9279], ["Be", 0.6663, 0.8933, 0.5753], ["Be", 0.2911, 0.4945, 0.5994], ["O", 0.3833, 0.1116, 0.9247], ["O", 0.8782, 0.5759, 0.9121], ["O", 0.1042, 0.6058, 0.4977], ["Be", 0.9171, 0.0861, 0.721], ["O", 0.6623, 0.587, 0.8925], ["Be", 0.0473, 0.7035, 0.852], ["O", 0.9629, 0.8062, 0.8643], ["Be", 0.475, 0.0099, 0.906], ["Be", 0.1432, 0.1353, 0.5319], ["Be", 0.9323, 0.4935, 0.8674], ["O", 0.9806, 0.1954, 0.93], ["O", 0.4079, 0.897, 0.8897], ["O", 0.0159, 0.5022, 0.6322], ["Be", 0.2896, 0.5074, 0.8175], ["O", 0.4744, 0.5021, 0.9199], ["O", 0.3489, 0.8211, 0.5817], ["Be", 0.5816, 0.4007, 0.8038], ["Be", 0.0626, 0.2926, 0.906], ["Be", 0.1333, 0.4992, 0.8808], ["Be", 0.1471, 0.3513, 0.5513], ["O", 0.9832, 0.1946, 0.7392], ["O", 0.5775, 0.8004, 0.5618], ["Be", 0.5077, 0.9677, 0.7106], ["Be", 0.1972, 0.6457, 0.9282], ["O", 0.8501, 0.2379, 0.8107], ["Be", 0.6561, 0.8735, 0.655], ["Be", 0.0853, 0.7868, 0.5568], ["Be", 0.3418, 0.1269, 0.5908], ["Be", 0.4984, 0.2043, 0.7681], ["O", 0.8598, 0.6939, 0.6072], ["O", 0.0951, 0.6125, 0.7583], ["O", 0.5912, 0.4013, 0.8525], ["O", 0.9758, 0.5894, 0.8327], ["O", 0.4772, 0.6877, 0.7093], ["O", 0.1153, 0.2823, 0.6662], ["Be", 0.7783, 0.9944, 0.5097], ["Be", 0.1167, 0.6182, 0.6299], ["O", 0.1929, 0.8322, 0.5298], ["O", 0.4078, 0.9279, 0.5195], ["Be", 0.86, 0.8439, 0.5358], ["Be", 0.0558, 0.0761, 0.9348], ["O", 0.5431, 0.9231, 0.818], ["Be", 0.3746, 0.7723, 0.7159], ["O", 0.7419, 0.7796, 0.8927], ["O", 0.7633, 0.1909, 0.9592], ["Be", 0.1137, 0.955, 0.7343], ["O", 0.0023, 0.9675, 0.9188], ["Be", 0.9159, 0.811, 0.6111], ["O", 0.2148, 0.4635, 0.5586], ["O", 0.6287, 0.5983, 0.9788], ["O", 0.51, 0.2681, 0.647], ["Be", 0.7587, 0.6512, 0.6333], ["Be", 0.6005, 0.7119, 0.8843], ["O", 0.6385, 0.7714, 0.7615], ["O", 0.0962, 0.6911, 0.6728], ["O", 0.7897, 0.7151, 0.5301], ["Be", 0.8501, 0.6346, 0.564], ["Be", 0.7096, 0.8833, 0.9237], ["Be", 0.777, 0.1522, 0.8346], ["O", 0.9705, 0.8373, 0.5652], ["O", 0.9103, 0.8862, 0.6509], ["Be", 0.6161, 0.1595, 0.528], ["O", 0.7644, 0.9305, 0.5502], ["O", 0.1603, 0.6226, 0.9756], ["O", 0.2415, 0.5622, 0.6349], ["Be", 0.4565, 0.8454, 0.5527], ["O", 0.8059, 0.9154, 0.9542], ["Be", 0.6592, 0.321, 0.7383], ["Be", 0.9108, 0.8565, 0.7002], ["Be", 0.3535, 0.4939, 0.5386], ["Be", 0.8263, 0.1616, 0.6415], ["O", 0.5228, 0.7221, 0.8445], ["Be", 0.4365, 0.4589, 0.7697], ["O", 0.1488, 0.4875, 0.7022], ["O", 0.8852, 0.425, 0.9793], ["O", 0.6764, 0.5828, 0.7179], ["O", 0.2456, 0.4786, 0.9102], ["Be", 0.2865, 0.9294, 0.546], ["O", 0.6267, 0.9453, 0.6953], ["Be", 0.2766, 0.3521, 0.9033], ["Be", 0.5025, 0.2138, 0.5983], ["O", 0.0214, 0.4109, 0.891], ["Be", 0.8442, 0.4145, 0.5283], ["O", 0.4806, 0.3369, 0.7773], ["O", 0.4707, 0.0846, 0.614], ["O", 0.6155, 0.9766, 0.9223], ["Be", 0.4265, 0.2808, 0.5268], ["Be", 0.4532, 0.3868, 0.6532], ["O", 0.4129, 0.9025, 0.7387], ["O", 0.7877, 0.0685, 0.732], ["O", 0.7708, 0.835, 0.8133], ["O", 0.1276, 0.0871, 0.4858], ["Be", 0.1901, 0.8522, 0.8148], ["Be", 0.4211, 0.1336, 0.6565], ["O", 0.3235, 0.3755, 0.6628], ["Be", 0.9253, 0.8793, 0.9412], ["Be", 0.401, 0.7864, 0.9247], ["Be", 0.37, 0.7738, 0.6274], ["O", 0.6145, 0.1971, 0.7418], ["O", 0.2876, 0.1519, 0.6439], ["Be", 0.2559, 0.1485, 0.9277], ["O", 0.1073, 0.0113, 0.6379], ["O", 0.9659, 0.7589, 0.9516], ["Be", 0.6995, 0.4531, 0.8744], ["O", 0.246, 0.0457, 0.5675], ["Be", 0.9269, 0.4384, 0.7279], ["O", 0.1506, 0.7188, 0.82], ["Be", 0.2004, 0.0611, 0.6652], ["Be", 0.6401, 0.8434, 0.8013], ["Be", 0.7702, 0.6498, 0.9034], ["Be", 0.2959, 0.9132, 0.863], ["O", 0.1404, 0.8699, 0.7688], ["Be", 0.5128, 0.5517, 0.6035], ["O", 0.3366, 0.8815, 0.8178], ["Be", 0.2461, 0.4783, 0.6706], ["Be", 0.4274, 0.9546, 0.7876], ["O", 0.7922, 0.6126, 0.7785], ["O", 0.6105, 0.6342, 0.4935], ["O", 0.6675, 0.7463, 0.6439], ["O", 0.4095, 0.406, 0.5071], ["Be", 0.7735, 0.7647, 0.7699], ["O", 0.3956, 0.5299, 0.848], ["O", 0.5432, 0.538, 0.787], ["Be", 0.8113, 0.3669, 0.8045], ["Be", 0.337, 0.0031, 0.7188], ["Be", 0.0557, 0.6015, 0.7088], ["O", 0.6951, 0.1414, 0.6567], ["Be", 0.1731, 0.5839, 0.5404], ["O", 0.5367, 0.1113, 0.8733], ["O", 0.6297, 0.1789, 0.5775], ["O", 0.5061, 0.1866, 0.5045], ["O", 0.0921, 0.6361, 0.8968], ["O", 0.9389, 0.3683, 0.6874], ["O", 0.623, 0.6031, 0.5816], ["Be", 0.0634, 0.4053, 0.6699], ["Be", 0.9356, 0.2657, 0.7745], ["Be", 0.9977, 0.2389, 0.6907], ["O", 0.2122, 0.0219, 0.7114], ["O", 0.3136, 0.804, 0.6687], ["O", 0.1905, 0.2556, 0.9086], ["O", 0.6972, 0.3965, 0.7766], ["Be", 0.5547, 0.0632, 0.8225], ["Be", 0.4899, 0.6253, 0.6682], ["O", 0.3837, 0.847, 0.9708], ["Be", 0.9752, 0.2249, 0.5808], ["O", 0.7503, 0.3232, 0.5341], ["Be", 0.8331, 0.8133, 0.8532], ["O", 0.8895, 0.5108, 0.5575], ["Be", 0.0483, 0.9017, 0.8796], ["O", 0.1978, 0.2573, 0.5245], ["Be", 0.4553, 0.3785, 0.9378], ["O", 0.7722, 0.527, 0.649], ["O", 0.3725, 0.3674, 0.9768], ["O", 0.167, 0.9163, 0.8612], ["Be", 0.2199, 0.5649, 0.742]]}, "definitions": "The barrier for holes is the channel's valence edge less the insulator's, and that for electrons is the insulator's conduction edge less the channel's. By our own rule, the glass's valence edge passes over one filled level for every 20 anions, which in oxides usually puts it 0.2 to 0.7 eV under the highest, and with nitrogen can put it further. Its conduction edge passes over up to as many empty levels that are spread over fewer than ten atoms.", "run_times": ["r²SCAN and HSE06 on the channel's crystal in our DFT code (8 atoms): 28 s on 16 vCPUs (AMD EPYC).", "melt, quench and vibrations of the glass with PET-MAD, 6 runs (152 atoms): 3,662 to 5,825 s each on 4 vCPUs (AMD EPYC).", "r²SCAN relaxation of the glass in our DFT code, 6 runs (152 atoms): 61 to 230 s each on 16 vCPUs (AMD EPYC, Intel Xeon).", "levels of the glass in our DFT code, once with HSE06 and twice with dielectric-dependent PBE0, 6 runs (152 atoms): 126 to 235 s each on 16 vCPUs (AMD EPYC, Intel Xeon).", "melt and quench of the insulator on the channel with PET-MAD, 10 runs (310 atoms): 820 to 2,294 s each on 16 vCPUs (AMD EPYC, Intel Xeon).", "r²SCAN relaxation of the stack in our DFT code, 10 runs (310 atoms): 160 to 337 s each on 16 vCPUs (AMD EPYC, Intel Xeon)."]}